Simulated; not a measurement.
{"formula": "V2Rh3Ir3", "space_group": "P-6m2", "property": "Bader charges", "method": {"name": "r²SCAN, with Bader's analysis of the density", "program": "our DFT code", "known_error": "In our tests on over 100 crystals, our DFT code's and VASP's mean charges of an element differed by 0.01 e in the median, and by about 0.3 e at most, in perchlorates, where our DFT code's match a calculation with all the electrons."}, "notes": ["A Bader charge is not an oxidation state: in a salt it's usually smaller, and in an alloy it also counts how the atoms share the space.", "Our own script averages the atoms' charges, and gives any maximum of the density on a bond between two like atoms of a non-metal or metalloid to those atoms.", "Electrons between the atoms, as in an electride, count as an atom's unless the density has a maximum there.", "The values leave out spin–orbit coupling."], "structure": {"cell": {"a": 5.4, "c": 4.306}, "sites": [["V", "1a", 0, 0, 0], ["V", "1d", "1/3", "2/3", 0.5], ["Rh", "3j", 0.4988, 0.5012, 0], ["Ir", "3k", 0.8335, 0.1665, 0.5]], "relaxed_in": "r²SCAN", "starting_structure": "a calculated one from the Open Quantum Materials Database"}, "values": {"mean_charges_e": {"V": 1.34, "Rh": -0.32, "Ir": -0.58}, "mean_basin_volumes_Å3": {"V": 8.7, "Rh": 14.4, "Ir": 16.1}}, "ground_state": {"method": "r²SCAN", "program": "our DFT code", "energy_above_hull_meV_per_atom": 0, "magnetic_order": "none"}, "run_times": {"this_property": ["Our DFT code, r²SCAN single point with Bader charges (8 atoms, 972 k-points): 77 s on 4 vCPUs (Intel Xeon)."]}}